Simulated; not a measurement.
{"formula": "Ba2La2Se5", "space_group": "Cmce", "property": "surface energy and band edges", "of": {"face": "(0 0 1)", "termination": "half a plane of Ba2Se, with LaSe2 at 1.28 Å beneath it as cut"}, "method": {"name": "r²SCAN+rVV10 on a slab, with HSE06 for the band edges that are marked so", "program": "dft", "known_error": "In our tests on ten faces, ionisation energies were on average 0.4 eV off in HSE06 and 0.8 in r²SCAN, and up to 1.1 and 1.7 too low (MgO), and seven faces' affinities 0.3 and 0.4 eV off on average, and up to 0.9 and 1.2; the surface energy is untested."}, "notes": ["The cut leaves half of one plane on each side, and a face that ends in a whole plane can have very different values.", "The slab is bare and stoichiometric. A learned potential (PET-OMat) chose its cut and starting positions, from which r²SCAN+rVV10 relaxed it, with its middle held. A reconstruction may have been missed.", "The remaining notes are on the crystal's structure and ground state.", "The gap in r²SCAN+rVV10 is typically 20 to 30% too narrow, by our tests."], "caution": "Some of these results are doubtful; see the notes after them.", "values": {"surface_energy_J_per_m2": 0.71, "ionisation_energy_eV": 4.22, "electron_affinity_eV": 2.5, "ionisation_energy_hse06_eV": 4.46, "electron_affinity_hse06_eV": 2.33, "gap_at_face_eV": 1.73, "tensile_surface_stress_averaged_over_directions_N_per_m": 0.6, "outer_atoms_move_out_from_slab_middle_A": {"Ba": -0.16, "Se": 0.55}}, "structure": {"cell": {"a": 15.768, "b": 8.296, "c": 8.306}, "sites": [["Ba", "8d", 0.2, 0, 0], ["La", "8f", 0, 0.1594, 0.3401], ["Se", "4a", 0, 0, 0], ["Se", "16g", 0.1266, 0.1526, 0.6508]], "relaxed_in": "r²SCAN+rVV10", "starting_structure": "a calculated one from the Alexandria database", "slab": {"atoms": 108, "thickness_A": 24.9, "surface_cell": {"a": 8.3, "b": 15.77, "gamma": 90.0}}}, "ground_state": {"method": "r²SCAN+rVV10", "program": "dft", "energy_above_hull_meV_per_atom": 6, "magnetic_order": "none"}, "notes_on_the_results": {"notes": ["Relaxing moves Se atoms by up to 1.2 Å, so the values are of a face that has rearranged, and may no longer end as it was cut.", "The cut breaks 9.2 Ba–Se (3.26 to 3.37 Å) and 9.2 La–Se (3.12 to 3.26 Å) bonds per nm², besides 1.5 La–La (3.75 Å) contacts, for the two new faces together."]}, "run_times": {"this_property": ["The learned potential PET-OMat, first guess at the structure, which DFT may not use (18 atoms): 9 s on 4 vCPUs (AMD EPYC).", "The learned potential PET-OMat, screening and relaxations of candidate slabs, 3 runs (at most 128 atoms): from 2.2 min (1 face) to 6.8 min (14 faces) on 16 vCPUs (AMD EPYC), summing to 11 min.", "r²SCAN+rVV10 relaxation in a fixed cell (36 atoms, 4 k-points, cell with vacuum, 4 steps): 77 s on 4 vCPUs (Intel Xeon 6975P-C).", "r²SCAN+rVV10 relaxation in a fixed cell, 3 runs (4 k-points, cell with vacuum): from 28 s (54 atoms, 5 steps) to 3.9 min (108 atoms, 4 steps) on 16 vCPUs (Intel Xeon), summing to 5.0 min.", "r²SCAN+rVV10 relaxation in a fixed cell, 2 runs (4 k-points, cell with vacuum): 4 s (36 atoms, 5 steps) and 6 s (72 atoms, 6 steps) on one H100 GPU.", "r²SCAN+rVV10 single point, 6 runs: from 21 s (18 atoms, 36 k-points) to 52 s (36 atoms, 9 k-points, cell with vacuum) on 4 vCPUs (Intel Xeon), summing to 4.1 min.", "r²SCAN+rVV10 single point, 5 runs (cell with vacuum): from 19 s (54 atoms, 9 k-points) to 1.8 min (108 atoms, 6 k-points) on 16 vCPUs, summing to 4.2 min.", "r²SCAN+rVV10 single point (36 atoms, 9 k-points, cell with vacuum): 4 s on one H100 GPU.", "r²SCAN+rVV10 single point with band energies, 3 runs (cell with vacuum): from 74 s (54 atoms, 9 k-points, bands at 16 k-points) to 6.6 min (108 atoms, 6 k-points, bands at 14 k-points) on 16 vCPUs (Intel Xeon), summing to 10 min.", "r²SCAN+rVV10 single point with band energies (18 atoms, 3×3×3 k-mesh, bands at 1 k-point): 34 s on 4 vCPUs (Intel Xeon).", "HSE06 single point with band energies (18 atoms, 3×3×3 k-mesh, bands at 2 k-points): 31 s on 16 vCPUs (Intel Xeon).", "HSE06 single point, 3 runs (cell with vacuum): from 76 s (36 atoms, 4 k-points) to 6.0 min (72 atoms, 2 k-points) on 16 vCPUs (Intel Xeon), summing to 9.2 min.", "Together these used 11 vCPU-hours and 14 s of an H100.", "These runs were for 3 cuts of its faces together."]}}